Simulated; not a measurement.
{"formula": "Ag4ZnF7", "space_group": "C2/m", "property": "lattice thermal conductivity", "of": {"temperature_K": 300}, "method": {"name": "harmonic phonons by finite displacements in r²SCAN", "program": "Our DFT code for the forces and phonopy 4.13 for the interpolation, with our own scripts for the force constants and sums", "known_error": "In our tests of r²SCAN, 11 of 136 crystals with a measured structure had an imaginary mode, and in 7 crystals whose lowest mode was at 20i to 73i cm⁻¹, VASP's lay within 9 cm⁻¹ of it."}, "notes": ["The electrons are smeared by 0.15 eV, which weakens any anomaly that comes from the Fermi surface.", "The k-points can move a metal's low modes far: in our tests a denser mesh raised one by half in one metal, and made a large imaginary one real in another.", "The spectrum is that of this magnetic state, and weak moments that the real metal lacks could hide an instability.", "Wavevectors q are in the reciprocal axes of the conventional cell.", "The remaining notes are on the crystal's structure and ground state.", "Without a U, r²SCAN can turn an insulating oxide or halide with moments into a metal.", "r²SCAN can give a metal moments that are too large, or that the real one lacks, and can choose the wrong order."], "caution": "Some of these results are doubtful; see the notes after them.", "structure": {"cell": {"a": 16.028, "b": 3.807, "c": 5.441, "beta": 105.18}, "sites": [["Ag", "4i", 0.3088, 0, 0.8334], ["Ag", "4i", 0.4113, 0, 0.3988], ["Zn", "2a", 0, 0, 0], ["F", "2b", 0, 0.5, 0], ["F", "4i", 0.0701, 0, 0.3663], ["F", "4i", 0.1183, 0, -0.0924], ["F", "4i", 0.2636, 0, 0.3033]], "relaxed_in": "r²SCAN", "starting_structure": "a calculated one from the Alexandria database"}, "values": {"conductivity_W_per_m_K": null}, "ground_state": {"method": "r²SCAN", "program": "our DFT code", "energy_above_hull_meV_per_atom": 47, "magnetic_order": "ferromagnetic", "kind_of_order_is_decided_in_this_method": false}, "notes_on_the_results": {"notes": ["No conductivity was calculated, since the Boltzmann equation needs every phonon to be real.", "The imaginary modes weren't calculated again with more k-points, although too few can make one where the bands are steep.", "There are imaginary modes at 5 of the 6 wavevectors that were calculated. The lowest calculated mode is 83i cm⁻¹ at q = (1/2, 1/2, 1/2). It has 87% of its kinetic energy on F and 13% on Ag. F moves furthest. So in r²SCAN the crystal would distort at 0 K, but that functional can invent such a mode in a magnetic metal. In our test it gave a stable ferromagnet (hcp Co) a mode of about 250i cm⁻¹ in two codes, where PBEsol has a real one at 266 cm⁻¹.", "The remaining notes are on the crystal's structure and ground state.", "The crystal's relaxation moved far from the starting structure.", "The magnetic order is undecided, since the lowest states are too close to rank with confidence.", "The ground state's Fermi level lies about 0.3 eV below a gap of about 1.1 eV, with 1 hole between them for every 12 atoms."]}, "run_times": {"this_property": ["Our DFT code, r²SCAN single point, 107 runs (spin-polarised): from 19 s (12 atoms, 384 k-points) to 3.8 min (24 atoms, 192 k-points) on 16 vCPUs, summing to 3.5 h.", "phonopy, phonon spectrum and thermal properties from given force constants (12 atoms): 2 s on 4 vCPUs (AMD EPYC).", "phonopy, phonon density of states from given force constants (12 atoms): 1 s on 4 vCPUs (AMD EPYC).", "Together these used 55 vCPU-hours."]}}